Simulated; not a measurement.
{"formula": "Cs2BaTa2O7", "space_group": "I4/mmm", "property": "effective masses", "method": {"name": "r²SCAN without spin–orbit coupling or phonons, as the bare bands' conductivity masses, averaged over each edge's carriers at 300 K", "program": "The DFT code and BoltzTraP2 26.3.1", "known_error": "We have no test on bands as narrow as its holes', whose masses depend strongly on the functional, and whose real carriers often hop as small polarons, while in our tests the electrons' masses of 12 semiconductors were 8% off HSE06's."}, "notes": ["A carrier's mass is the harmonic mean over directions.", "The distance to the next band is the least at one k-point, among the states within 0.1 eV of the edge.", "Values are capped at 50 mₑ. A heavier mass is only rough, and the interpolation's noise can make it far too light.", "Coordinates of k are in the reciprocal axes of the conventional cell.", "The remaining notes are on the crystal's structure and ground state.", "The gap in r²SCAN is typically 20 to 30% too narrow, by our tests."], "values": {"electron_mass_mₑ": 0.48, "electron_masses_by_direction_mₑ": {"in the ab plane": 0.32, "along c": "over 50"}, "electron_density_of_states_mass_mₑ": 1.1, "effective_density_of_conduction_states_at_300_K_per_cm3": 2.9e+19, "conduction_bottom_at": "Γ", "distance_to_the_next_conduction_band_eV": 0.08, "hole_mass_mₑ": 3.3, "hole_masses_by_direction_mₑ": {"in the ab plane": 2.2, "along c": "over 50"}, "hole_density_of_states_mass_mₑ": 6.4, "effective_density_of_valence_states_at_300_K_per_cm3": 4.1e+20, "valence_top_at": "zone-boundary point k = (0.5, 0.5, 0)", "distance_to_the_next_valence_band_eV": 0.0}, "structure": {"cell": {"a": 4.05, "c": 24.194}, "sites": [["Cs", "4e", 0, 0, 0.1914], ["Ba", "2a", 0, 0, 0], ["Ta", "4e", 0, 0, 0.4113], ["O", "2b", 0, 0, 0.5], ["O", "4e", 0, 0, 0.3351], ["O", "8g", 0, 0.5, 0.0824]], "relaxed_in": "r²SCAN", "starting_structure": "a calculated one from the Alexandria database"}, "ground_state": {"method": "r²SCAN", "program": "dft", "energy_above_hull_meV_per_atom": 0, "magnetic_order": "none"}, "notes_on_the_results": {"notes": ["Electrons, whose edge lies at Γ: 0.32 mₑ in the ab plane and over 36000 along c, with a harmonic mean of 0.48. Their density-of-states mass, with all bands and valleys, is 1.10 mₑ. At the edge's own wavevector, the next band lies 0.09 eV higher. Among the states within 0.1 eV of the edge, that vertical distance falls to about 0.08 eV.", "Holes, whose edge lies at the zone-boundary point k = (0.5, 0.5, 0): 2.21 mₑ in the ab plane and 660 along c, with a harmonic mean of 3.31. Their density-of-states mass, with all bands and valleys, is 6.39 mₑ. At the edge's own wavevector, the next band lies 0.01 eV lower. Among the states within 0.1 eV of the edge, that vertical distance falls to zero."]}, "run_times": {"this_property": ["r²SCAN single point with band energies, 2 runs (12 atoms, 49 k-points): 11 s (bands at 35 k-points) and 11 s (bands at 1 k-point) on 4 vCPUs (Intel Xeon).", "r²SCAN single point with band energies, 5 runs (12 atoms, 49 k-points): from 10 s (bands at 169 k-points) to 20 s (bands at 209 k-points) on 16 vCPUs (Intel Xeon), summing to 68 s.", "BoltzTraP2, band interpolation and Boltzmann transport (12 atoms, 8 bands, 499 irreducible k-points): 14 s on 4 vCPUs (Intel Xeon).", "Together these used 21 vCPU-minutes."]}}